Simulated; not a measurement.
{"formula": "C10H9O3N2Cl·H2O", "space_group": "P1", "property": "Bader charges", "method": {"name": "r²SCAN+rVV10, with Bader's analysis of the density", "program": "our DFT code", "known_error": "In our tests on over 100 crystals, our DFT code's and VASP's mean charges of an element differed by 0.01 e in the median, and by about 0.3 e at most, in perchlorates, where our DFT code's match a calculation with all the electrons."}, "notes": ["Sites are numbered by element in the order of the structure's list, and are given only where an element's atoms differ by 0.05 e or more.", "A Bader charge is not an oxidation state: in a salt it's usually smaller, and in an alloy it also counts how the atoms share the space.", "Our own script averages the atoms' charges, and gives any maximum of the density on a bond between two like atoms of a non-metal or metalloid to those atoms.", "The remaining notes are on the crystal's structure and ground state.", "In a crystal of molecules, the gap in r²SCAN+rVV10 was typically 35 to 45% narrower than by G₀W₀ in our tests."], "structure": {"cell": {"a": 6.519, "b": 6.813, "c": 6.961, "alpha": 74.84, "beta": 81.81, "gamma": 61.64}, "sites": [["C", "1a", 0, 0, 0], ["C", "1a", 0.0094, 0.3719, 0.3891], ["C", "1a", 0.0858, 0.3786, 0.8687], ["C", "1a", 0.2097, 0.9764, 0.9059], ["C", "1a", 0.2548, 0.1648, 0.8383], ["C", "1a", 0.4846, 0.1237, 0.7422], ["C", "1a", 0.585, 0.6821, 0.4061], ["C", "1a", 0.7624, 0.4385, 0.458], ["C", "1a", 0.8337, 0.2155, 0.0265], ["C", "1a", 0.8746, 0.4049, 0.9618], ["H", "1a", 0.0366, 0.7355, 0.4407], ["H", "1a", 0.0862, 0.0455, 0.4485], ["H", "1a", 0.1166, 0.527, 0.8232], ["H", "1a", 0.3413, 0.8104, 0.8831], ["H", "1a", 0.3751, 0.472, 0.6105], ["H", "1a", 0.44, 0.6993, 0.3294], ["H", "1a", 0.5127, 0.7511, 0.5393], ["H", "1a", 0.6593, 0.7872, 0.3101], ["H", "1a", 0.7439, 0.5718, 0.9829], ["H", "1a", 0.9078, 0.872, 0.6064], ["H", "1a", 0.9658, 0.8539, 0.0524], ["O", "1a", 0.0561, 0.8137, 0.531], ["O", "1a", 0.0771, 0.5175, 0.3247], ["O", "1a", 0.155, 0.1552, 0.3986], ["O", "1a", 0.6461, 0.9293, 0.7542], ["N", "1a", 0.513, 0.3118, 0.6384], ["N", "1a", 0.727, 0.2713, 0.5628], ["Cl", "1a", 0.5694, 0.2511, 0.1428]], "relaxed_in": "r²SCAN+rVV10", "starting_structure": "a measured one from the Crystallography Open Database"}, "values": {"mean_charges_e": {"C": 0.38, "H": 0.27, "O": -1.24, "N": -0.79, "Cl": -0.22}, "charges_of_unlike_sites_e": {"C1": 0.03, "C2": 1.68, "C3": -0.03, "C4": -0.01, "C5": -0.01, "C6": 1.47, "C7": -0.04, "C8": 0.67, "C9": 0.03, "C10": 0.02, "H1": 0.63, "H2": 0.66, "H3": 0.08, "H4": 0.08, "H5": 0.47, "H6": 0.06, "H7": 0.07, "H8": 0.07, "H9": 0.1, "H10": 0.64, "H11": 0.1, "N1": -0.83, "N2": -0.76}, "mean_basin_volumes_Å3": {"C": 9.0, "H": 4.8, "O": 16.7, "N": 12.1, "Cl": 28.5}}, "ground_state": {"method": "r²SCAN+rVV10", "program": "our DFT code", "energy_above_hull_meV_per_atom": 255, "magnetic_order": "none"}, "notes_on_the_results": {"notes": ["The remaining notes are on the crystal's structure and ground state.", "Its volume ends 5% smaller than in the measured structure from which it began. The calculation leaves out thermal and zero-point expansion."]}, "run_times": {"this_property": ["Our DFT code, r²SCAN+rVV10 single point with Bader charges (28 atoms, 180 k-points): 26 s on 16 vCPUs (AMD EPYC)."]}}